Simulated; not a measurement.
{"formula": "Ba4SbI3", "space_group": "P2/c", "property": "relaxed structure and formation energy", "method": {"name": "r²SCAN+rVV10", "program": "dft"}, "notes": ["A learned potential took the relaxation's first steps, and DFT finished it. No distortion of lower symmetry was looked for, except any that an order of spins or orbitals brings, so the crystal may be unstable against one.", "The values with spin–orbit coupling rest on a further run, with no atom moved. All the others leave it out.", "The hull is built from a list of measured and predicted phases of these elements, in the same method. Most of those were relaxed by a learned potential and then loosely by DFT, which in a few left the potential's cell as it was.", "The states at the Fermi level are averaged over about 0.1 eV.", "A label such as Ba1 counts that element's sites, in the structure's order.", "The formation energy is relative to bcc Ba, rhombohedral Sb and solid I₂.", "Our list of phases has no other structure of this formula, so none was compared."], "structure": {"cell": {"a": 8.541, "b": 9.876, "c": 8.6, "beta": 109.47}, "sites": [["Ba", "4g", 0.2333, 0.1157, 0], ["Ba", "4g", 0.2407, 0.3698, 0.491], ["Sb", "2e", 0, 0.1299, 0.25], ["I", "2e", 0, 0.6263, 0.25], ["I", "2f", 0.5, 0.375, 0.25], ["I", "2f", 0.5, 0.8715, 0.25]], "relaxed_in": "r²SCAN+rVV10", "before_relaxation": {"source": "a calculated one from the Alexandria database", "space_group": "P2/c", "cell": {"a": 8.703, "b": 10.04, "c": 8.677, "beta": 109.5}, "sites": [["Ba", "4g", 0.2297, 0.1144, 0.0001], ["Ba", "4g", 0.2366, 0.3674, 0.4881], ["Sb", "2e", 0, 0.1284, 0.25], ["I", "2e", 0, 0.6263, 0.25], ["I", "2f", 0.5, 0.3763, 0.25], ["I", "2f", 0.5, 0.8711, 0.25]]}}, "values": {"formation_energy_eV_per_atom": -1.639, "energy_above_hull_meV_per_atom": 3, "cohesive_energy_eV_per_atom": 3.65, "band_gap_eV": 0.0, "states_at_fermi_level_per_eV_per_atom": 0.49, "unenhanced_sommerfeld_coefficient_mJ_per_K2_per_mol_of_atoms": 1.15, "density_g_per_cm3": 5.11, "volume_Å3_per_atom": 42.74, "magnetic_order": "none", "formation_energy_with_spin_orbit_eV_per_atom": -1.63, "band_gap_with_spin_orbit_eV": 0.0, "states_at_fermi_level_with_spin_orbit_per_eV_per_atom": 0.49, "dimensions_of_bonding": 3, "is_polar": false, "nearest_neighbours_Å": {"Ba–Sb": 3.36, "Ba–I": 3.48}, "neighbours": {"Ba1": "2 Sb at 3.39 and 3.41 Å and 4 I (1 at 3.50, 1 at 3.52 and 2 at 3.62 Å)", "Ba2": "1 Sb at 3.36 Å and 5 I (1 at 3.48, 3 at 3.50 and 1 at 3.60 Å)", "Sb": "6 Ba (2 at 3.36, 2 at 3.39 and 2 at 3.41 Å) [octahedron, angles 85 to 93°]", "I1": "6 Ba (2 at 3.48 and 4 at 3.50 Å)", "I2": "6 Ba (2 at 3.50, 2 at 3.60 and 2 at 3.62 Å)", "I3": "6 Ba (2 at 3.50, 2 at 3.52 and 2 at 3.62 Å)"}, "lowest_mixture_of_other_formulas": [{"formula": "Ba3SbI2", "space_group": "Fddd", "share_of_atoms": 0.75, "formation_energy_eV_per_atom": -1.666, "structure_is_from": "Alexandria"}, {"formula": "BaI2", "space_group": "Pnma", "share_of_atoms": 0.188, "formation_energy_eV_per_atom": -2.096, "structure_is_from": "the Materials Project"}, {"formula": "Ba", "share_of_atoms": 0.062}], "energy_above_that_mixture_meV_per_atom": 3}, "notes_on_the_results": {"notes": ["Through its 4 I, Ba1 shares edges with 5 Ba, and corners with 10 Ba (Ba–I–Ba 86 to 178°). Through its 5 I, Ba2 shares edges with 8 Ba, and corners with 9 Ba (Ba–I–Ba 86 to 179°). That count leaves out Sb.", "The relaxed crystal is itself among the listed phases, one from Alexandria.", "No moments survive from a start with parallel spins."], "on_the_method": {"known_error": "On compounds with a large volume per atom in our tests, it missed measured formation enthalpies by 0.06 eV per atom and volumes by 1.7% on average. Its competing phases and elements may have used any of our builds. Put on one zero, their energies agreed within 0.13 meV per atom in nine of ten, but about one magnetic run in fifty ended in another state."}}, "run_times": {"relaxation_and_ground_state": ["The learned potential PET-MAD, first guess at the structure, which DFT may not use (16 atoms): 11 s on 4 vCPUs (Intel Xeon).", "r²SCAN+rVV10 single point, 3 runs (16 atoms): from 29 s (48 k-points, light settings) to 61 s (48 k-points, spin-polarised, light settings) on 4 vCPUs, summing to 2.0 min.", "r²SCAN+rVV10 relaxation, 2 runs (16 atoms): 5 s (60 k-points, 6 steps) and 5 s (128 k-points, 4 steps) on one H100 GPU.", "r²SCAN+rVV10 single point with band energies (16 atoms, 72 k-points, bands at 120 k-points): 3.1 min on 4 vCPUs (Intel Xeon 6975P-C).", "r²SCAN+rVV10 single point with density of states (16 atoms, 36 k-points, 288-point k-mesh for the density of states): 56 s on 4 vCPUs (Intel Xeon 6975P-C).", "r²SCAN+rVV10+SOC single point with density of states (16 atoms, 36 k-points, 288-point k-mesh for the density of states): 97 s on 16 vCPUs (AMD EPYC).", "Together these used 51 vCPU-minutes and 9 s of an H100."]}}